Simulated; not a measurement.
{"formula": "Sc3MnAl3Sn2", "space_group": "P-62m", "property": "altermagnetism and spin splitting", "method": {"name": "r²SCAN", "program": "dft", "known_error": "Its classing of a given order agreed with a second analysis for all 137 antiferromagnets in our tests, so it is as sure as the calculated order and structure."}, "notes": ["The values leave out spin–orbit coupling.", "The remaining notes are on the crystal's structure and ground state.", "r²SCAN can give a metal moments that are too large, or that the real one lacks, and can choose the wrong order."], "structure": {"cell": {"a": 7.024, "c": 4.132}, "sites": [["Sc", "3f", 0.3987, 0, 0], ["Mn", "1a", 0, 0, 0], ["Al", "3g", 0.7725, 0, 0.5], ["Sn", "2d", "1/3", "2/3", 0.5]], "relaxed_in": "r²SCAN", "starting_structure": "a calculated one from the Alexandria database"}, "values": {"is_altermagnet": false, "largest_spin_moment_within_a_sphere_μB": 3.06}, "ground_state": {"method": "r²SCAN", "program": "dft", "energy_above_hull_meV_per_atom": 59, "magnetic_order": "antiferromagnetic"}, "notes_on_the_results": {"notes": ["In the calculated order, spins are opposed in all of the Mn–Mn pairs at 4.13 Å. The real crystal's pattern can be another.", "It isn't an altermagnet, since a translation takes one spin's atoms to the other's, which makes the two spins' bands the same at every k-point. None of the orders that were searched is one."]}}